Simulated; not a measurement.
{"formula": "TiCoSb", "space_group": "F-43m", "property": "relaxed structure and ground state", "method": {"name": "r²SCANh", "program": "dft", "in_general": "The crystal is relaxed with density functional theory in a plane-wave PAW code, using r²SCANh, a hybrid of r²SCAN with a tenth of exact exchange, with spin. DFT starts from a learned potential's guess (PET-MAD or PET-OMat) where that lies near the starting structure, and from the starting structure too where the guess goes far. A few collinear magnetic orders are tried wherever a moment survives, and the relaxation keeps the starting symmetry unless such an order lowers it. All this is at 0 K, for perfectly ordered crystals, without zero-point energy, spin–orbit coupling, a Hubbard U or long-range dispersion forces. Here r²SCAN relaxes each crystal first and searches its magnetic orders. r²SCANh then relaxes it again on a coarser k-mesh, and its energy is corrected to the usual mesh by the change that r²SCAN shows between the two. That leaves an error of about 2 meV per atom in an insulator, and up to 20 in a metal. Where both functionals give a crystal no moments and a gap of over 0.15 eV, and r²SCAN shows that the coarser mesh displaces its structure, that is corrected in the same way.", "caveats": ["The hcp Co that was compared keeps the crystal's symmetry. In our tests in HSE06, a state of its d orbitals with lower symmetry lay up to 0.11 eV per atom below that, though still above fcc Co."]}, "notes": ["The hcp Co that was compared keeps the crystal's symmetry. In our tests in HSE06, a state of its d orbitals with lower symmetry lay up to 0.11 eV per atom below that, though still above fcc Co."], "structure": {"cell": {"a": 5.828}, "sites": [["Ti", "4a", 0, 0, 0], ["Co", "4c", 0.25, 0.25, 0.25], ["Sb", "4b", 0.5, 0.5, 0.5]], "relaxed_in": "r²SCANh", "starting_structure": "a calculated one from the Materials Project", "before_relaxation": {"space_group": "F-43m", "cell": {"a": 5.857}, "sites": [["Ti", "4a", 0, 0, 0], ["Co", "4c", 0.25, 0.25, 0.25], ["Sb", "4b", 0.5, 0.5, 0.5]]}}, "values": {"volume_Å3_per_atom": 16.5, "density_g_per_cm3": 7.67, "band_gap_eV": 1.62, "least_direct_gap_eV": 2.48, "magnetic_order": "none"}, "notes_on_the_results": {"notes": ["Relaxed TiCoSb: space group F-43m, 3 atoms in the primitive cell, 16.50 Å³ per atom, 7.67 g/cm³", "Neighbours: Ti has 4 Co at 2.52 Å and 6 Sb at 2.91 Å. Co has 4 Ti at 2.52 Å and 4 Sb at 2.52 Å. Sb has 4 Co at 2.52 Å and 6 Ti at 2.91 Å.", "Formation energy: −0.620 eV per atom, from hcp Ti (space group P6_3/mmc), ferromagnetic fcc Co (space group Fm-3m; r²SCANh puts this form 136 meV per atom lower than hcp Co) and rhombohedral Sb (space group R-3m).", "Magnetism: no moments. No lower state with moments came from a search in r²SCAN, or from a start with high spins in r²SCANh.", "r²SCAN had relaxed the crystal to 16.71 Å³ per atom.", "Band gap (r²SCANh): 1.62 eV, indirect, from Γ to X. The least direct gap is 2.48 eV, at a point near k = (0.21, 0.21, 0). On this structure r²SCAN's gap is 1.22 eV, and its least direct gap is 1.96 eV. Here k is in the reciprocal axes of the conventional cell."]}, "run_times": {"this_calculation": ["r²SCAN single point, 4 runs (3 atoms): from 3 s (5×5×5 k-mesh) to 6 s (6×6×6 k-mesh, spin-polarised) on 4 vCPUs, summing to 17 s.", "r²SCAN relaxation (3 atoms, 6×6×6 k-mesh, 4 steps): 5 s on 4 vCPUs (AMD EPYC 9R45).", "r²SCANh single point, 2 runs (3 atoms, 5×5×5 k-mesh): 8 s and 14 s (spin-polarised) on 16 vCPUs (Intel Xeon).", "r²SCANh single point (3 atoms, 5×5×5 k-mesh, spin-polarised): 22 s on 16 vCPUs (AMD EPYC).", "r²SCANh relaxation (3 atoms, 5×5×5 k-mesh, 4 steps): 7 s on 16 vCPUs (Intel Xeon).", "r²SCAN single point with band energies, 2 runs (3 atoms, 6×6×6 k-mesh): 4 s (bands at 45 k-points) and 4 s (bands at 15 k-points) on 4 vCPUs (AMD EPYC).", "r²SCANh single point with band energies (3 atoms, 7×7×7 k-mesh, bands at 5 k-points): 11 s on 16 vCPUs (Intel Xeon).", "Together these used 19 vCPU-minutes."]}}